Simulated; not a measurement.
{"formula": "Sc6RhSb2", "space_group": "P-62m", "property": "magnetic moments under pressure", "method": {"name": "r²SCAN, from cells of slightly less and more volume with the shape and atoms relaxed, at 0 K", "program": "dft", "known_error": "In our tests of r²SCAN on three strongly magnetic metals, the net moment's fall with pressure was within 12% of the measured one in two of them, but three times too small in YFe₂, and in 29 crystals whose d ln m/d ln V was 1 or more, another meta-GGA found no magnetic order in half, and typically differed by a factor of two in the rest."}, "notes": ["The values leave out spin–orbit coupling."], "caution": "The crystal's structure or ground state is in some doubt; see the notes after the results.", "structure": {"cell": {"a": 7.707, "c": 3.911}, "sites": [["Sc", "3f", 0.3971, 0, 0], ["Sc", "3g", 0.7603, 0, 0.5], ["Rh", "1a", 0, 0, 0], ["Sb", "2d", "1/3", "2/3", 0.5]], "relaxed_in": "r²SCAN", "starting_structure": "a calculated one from the Alexandria database"}, "values": {"log_moment_slope_with_log_volume": 0.58, "hydrostatic_bulk_modulus_GPa": 80.4}, "ground_state": {"method": "r²SCAN", "program": "dft", "energy_above_hull_meV_per_atom": 13, "magnetic_order": "ferromagnetic"}, "notes_on_the_results": {"notes": ["With 2% less and more volume (steps of 0.02 in ln V), and the shape and atoms relaxed, in the same magnetic order, the pressure changes by +1.68 and −1.54 GPa, which is a bulk modulus of 80.4 GPa. Each 1% of volume changes a by 0.29% and c by 0.42%.", "The integral of the spin density's size, which is 0.42 μB per atom, changes by −1.25% when squeezed and by +1.07% when stretched, so d ln m/d ln V is 0.58. The net moment changes by −0.031 and +0.025 μB per formula unit.", "The remaining notes are on the crystal's structure and ground state.", "DFT often gives a metal weak moments that the real one lacks, so this one's may not be real."]}, "run_times": {"this_property": ["r²SCAN relaxation in a fixed cell, 5 runs (9 atoms, 637 k-points, spin-polarised): from 25 s (1 step) to 47 s (3 steps) on 16 vCPUs (AMD EPYC), summing to 3.0 min."]}}